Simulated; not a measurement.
{"film": "amorphous In–Ga oxide (In:Ga = 2:1)", "defect": "none", "method": "Plane-wave PAW DFT in VASP 6.6.1, with the potentials In_d, Ga_d_GW, Zn, O and H, at 450 eV, in a periodic amorphous cell of about 72 metal atoms, made self-consistent at the one k-point (¼, ¼, ¼). Each run begins with a rough one in PBEsol, which in a charged cell gives a BRMIX warning, as it starts from neutral atoms. Every run is a single point at a structure that r²SCAN relaxed in our DFT code, in a cell that a learned potential had quenched. r²SCAN and LAK are meta-GGAs, and HSE06 is a screened hybrid. A quadrupole coupling, as NMR sees it, is C_Q = eQV_zz/h, where V_zz is the largest principal value in size of the electric field gradient at the nucleus, with the atoms at rest and no spin. η is that tensor's asymmetry, from 0 to 1, and near 1 the sign of C_Q means little. Q is 2.85783 for ²H, −25.58 for ¹⁷O, 772 for ¹¹⁵In, 107 for ⁷¹Ga and 122 for ⁶⁷Zn, in mb (Pyykkö, Mol. Phys. 116, 1328, 2018), the last good to 8%. The cores are frozen, so their polarisation is left out. Semicore r²SCAN frees the s and p shells under the metals' d shells, with their _sv_GW potentials at 520 eV. In, Ga and Zn count as bonded to O within 2.65, 2.35 and 2.5 Å, and to H within 2.45, 2.2 and 2.25, and H to O within 1.3.", "film's_making": "The film is modelled by 8 cubic, periodic and stoichiometric cells of 180 atoms, with no surface and no hydrogen of their own. A learned potential cooled each from a melt, at 10 K/ps from 1,900 to 700 K, at no pressure. r²SCAN relaxed the cells to zero pressure, though a cube keeps a shear stress of about 1 GPa, and aged them: it put a vacancy (neutral, and +2) or a proton at each O, or a hydride beside each metal atom, relaxed, undid that and relaxed again, and kept any form that was over 0.04 eV lower with no O–O or metal–metal bond. A wider search can still find lower ones. A sputtered or ALD film isn't made so, and its structure may differ.", "known_errors": "Against PySCF's r²SCAN with all electrons in 11 small molecules, the gradients at In, Ga and Zn were on average 10 to 12% too small with the usual potentials, and 2 to 4% with semicore ones, which free the next s and p shells. With either they were about 4% too small at O, and 3% too large at H. In four cells of amorphous InGaZnO₄, semicore potentials raised In's by 10%, Ga's by 9% and Zn's by 4%. No value here is corrected for that. In five defects' cells with the usual potentials, a cutoff of 600 eV or four k-points moved an element's in r²SCAN by under 1% on average. No larger cell was tried, and no second code has repeated a film.", "lab_check": "Against seven measured couplings of Zn, Ga and O in crystalline oxides and hydroxides, r²SCAN's median miss was 20%, which misses our bar of 15%, LAK's 20% and HSE06's 18%. r²SCAN's were 20 to 26% too small at three Ga, 43% at the one Zn, and up to 17% too large at three O. With semicore potentials, which we tried afterwards, its median miss was 18%. We found none at In or H, or in a film.", "series": "Quadrupole couplings: perfect cells of amorphous In–Ga oxide (In:Ga = 2:1)", "cell": {"name": "cell 7", "atoms": "In48 Ga24 O108", "side_Å": 13.21, "film's_density_g/cm³": 6.44}, "¹¹⁵In": {"columns": "the atom (and its neighbours), its shortest and longest bonds in Å, C_Q in MHz in r²SCAN, LAK, HSE06 and semicore r²SCAN, and η in r²SCAN", "rows": ["0 (5 O) 2.08 2.16 120 117 123 140 0.40", "1 (5 O) 2.08 2.29 252 247 265 280 0.76", "2 (6 O) 2.17 2.45 196 195 209 -216 0.92", "3 (5 O) 2.06 2.24 228 223 240 254 0.82", "4 (6 O) 2.07 2.36 303 301 318 330 0.82", "5 (6 O) 2.06 2.44 -183 -182 -193 -210 0.40", "6 (6 O) 2.08 2.38 268 266 282 287 0.39", "7 (6 O) 2.06 2.39 264 263 276 -286 0.98", "8 (6 O) 2.11 2.27 -137 -135 -146 -150 0.66", "9 (4 O) 2.03 2.13 -165 -163 -175 -181 0.58", "10 (6 O) 2.12 2.32 -188 -187 -199 -216 0.93", "11 (5 O) 2.09 2.21 -205 -202 -218 -217 0.98", "12 (5 O) 2.08 2.27 -144 -143 -148 -153 0.22", "13 (6 O) 2.08 2.45 172 172 181 183 0.68", "14 (6 O) 2.10 2.49 199 197 209 210 0.51", "15 (5 O) 2.10 2.17 220 219 231 246 0.30", "16 (6 O) 2.09 2.39 92 92 98 100 0.68", "17 (6 O) 2.09 2.34 -200 -198 -210 -205 0.58", "18 (6 O) 2.07 2.55 -281 -279 -296 -297 0.54", "19 (6 O) 2.13 2.32 -187 -185 -196 -211 0.37", "20 (4 O) 2.04 2.08 -151 -149 -160 -163 0.61", "21 (6 O) 2.10 2.45 221 220 233 261 0.66", "22 (6 O) 2.12 2.29 138 137 144 149 0.46", "23 (6 O) 2.11 2.28 -141 -140 -148 156 0.92", "24 (6 O) 2.10 2.35 -226 -225 -237 -239 0.68", "25 (6 O) 2.06 2.30 -182 -181 -190 -194 0.41", "26 (6 O) 2.10 2.56 221 218 234 246 0.92", "27 (6 O) 2.07 2.26 143 141 151 163 0.98", "28 (7 O) 2.06 2.52 -163 -165 -171 -164 0.83", "29 (5 O) 2.05 2.21 181 178 190 196 0.73", "30 (5 O) 2.03 2.17 -228 -225 -240 -248 0.41", "31 (5 O) 2.02 2.22 319 316 337 345 0.53", "32 (6 O) 2.11 2.36 234 233 244 255 0.38", "33 (5 O) 2.04 2.18 171 169 181 206 0.95", "34 (5 O) 2.00 2.43 -286 -284 -301 -306 0.42", "35 (6 O) 2.06 2.34 -316 -315 -333 -331 0.77", "36 (6 O) 2.03 2.54 -351 -350 -369 -376 0.70", "37 (6 O) 2.06 2.64 238 236 250 257 0.59", "38 (6 O) 2.14 2.32 133 133 141 154 0.91", "39 (6 O) 2.07 2.47 245 243 260 266 0.94", "40 (6 O) 2.06 2.30 -233 -232 -245 -244 0.58", "41 (6 O) 2.08 2.41 -224 -221 -235 -244 0.53", "42 (5 O) 2.04 2.32 172 171 181 170 0.68", "43 (6 O) 2.07 2.32 223 221 234 246 0.60", "44 (6 O) 2.13 2.46 176 174 184 186 0.21", "45 (5 O) 2.08 2.22 81 79 84 85 0.33", "46 (6 O) 2.11 2.38 276 273 290 286 0.20", "47 (6 O) 2.06 2.46 -211 -209 -223 228 0.91"], "mean_size_of_C_Q_MHz": {"all": {"r²SCAN": 206, "LAK": 204, "HSE06": 217, "semicore r²SCAN": 224}, "the 13 with 5 O": {"r²SCAN": 200, "LAK": 198, "HSE06": 211, "semicore r²SCAN": 219}, "the 32 with 6 O": {"r²SCAN": 213, "LAK": 211, "HSE06": 224, "semicore r²SCAN": 231}}}, "⁷¹Ga": {"columns": "the atom (and its neighbours), its shortest and longest bonds in Å, C_Q in MHz in r²SCAN, LAK, HSE06 and semicore r²SCAN, and η in r²SCAN", "rows": ["48 (4 O) 1.83 1.94 29.4 29.6 30.3 31.8 0.76", "49 (4 O) 1.81 1.95 21.9 22.2 -22.5 -23.8 0.98", "50 (5 O) 1.90 2.00 10.4 10.4 10.6 11.1 0.28", "51 (4 O) 1.82 1.92 22.5 22.6 23.1 24.0 0.59", "52 (4 O) 1.79 1.95 24.8 24.8 25.5 26.7 0.22", "53 (5 O) 1.88 2.05 -13.4 -13.6 -14.0 -15.3 0.83", "54 (5 O) 1.88 2.02 14.7 14.8 15.2 16.4 0.83", "55 (4 O) 1.86 1.89 -15.4 -15.5 -16.2 -17.2 0.69", "56 (4 O) 1.78 1.91 -23.5 -23.7 -24.4 -25.9 0.63", "57 (5 O) 1.88 2.15 22.6 22.7 23.2 24.4 0.72", "58 (5 O) 1.84 2.00 8.9 8.9 9.0 10.2 0.40", "59 (4 O) 1.84 1.88 29.4 29.3 30.1 32.3 0.15", "60 (4 O) 1.80 1.92 -14.2 -14.2 -14.7 -15.3 0.81", "61 (5 O) 1.83 2.19 11.9 12.1 12.4 13.2 0.97", "62 (5 O) 1.86 2.35 19.5 19.8 20.2 21.1 0.87", "63 (4 O) 1.83 1.95 27.4 27.4 28.0 30.2 0.62", "64 (4 O) 1.82 1.89 14.3 14.3 14.9 15.5 0.86", "65 (5 O) 1.91 2.01 24.1 24.3 24.8 26.3 0.27", "66 (4 O) 1.81 1.88 13.9 13.9 14.5 14.7 0.43", "67 (5 O) 1.92 2.13 21.8 22.1 22.4 23.9 0.39", "68 (4 O) 1.83 1.86 -20.1 -20.0 -21.0 -22.2 0.66", "69 (5 O) 1.88 1.95 20.5 20.6 21.2 21.8 0.12", "70 (4 O) 1.83 1.89 13.5 13.5 14.0 14.8 0.90", "71 (4 O) 1.76 1.95 -26.8 -26.9 -28.0 -29.2 0.88"], "mean_size_of_C_Q_MHz": {"all": {"r²SCAN": 19.4, "LAK": 19.5, "HSE06": 20.0, "semicore r²SCAN": 21.1}, "the 14 with 4 O": {"r²SCAN": 21.2, "LAK": 21.3, "HSE06": 21.9, "semicore r²SCAN": 23.1}, "the 10 with 5 O": {"r²SCAN": 16.8, "LAK": 16.9, "HSE06": 17.3, "semicore r²SCAN": 18.4}}}, "¹⁷O": {"columns": "the atom (and its neighbours), its shortest and longest bonds in Å, C_Q in MHz in r²SCAN, LAK, HSE06 and semicore r²SCAN, and η in r²SCAN", "rows": ["72 (In4) 2.11 2.43 2.83 2.74 2.92 2.82 0.54", "73 (In3) 2.02 2.12 4.94 4.51 5.22 4.93 0.18", "74 (In2Ga2) 1.85 2.64 3.58 3.34 3.72 3.59 0.88", "75 (In2Ga) 1.86 2.12 4.24 3.98 4.42 4.25 0.57", "76 (In2Ga) 1.83 2.26 4.05 3.77 4.21 4.05 0.73", "77 (In2Ga) 1.81 2.12 5.39 4.91 5.66 5.38 0.09", "78 (In2Ga) 1.92 2.17 4.48 4.09 4.75 4.49 0.60", "79 (In2Ga2) 1.88 2.46 3.59 3.40 3.74 3.60 0.85", "80 (InGa2) 1.88 2.22 2.86 2.69 2.96 2.87 0.79", "81 (In2Ga) 1.90 2.30 -3.39 -3.26 -3.51 -3.40 0.91", "82 (In3) 2.03 2.11 5.57 5.05 5.92 5.55 0.27", "83 (In3Ga) 1.90 2.52 3.18 3.00 3.33 3.19 0.94", "84 (In2Ga) 1.91 2.14 4.85 4.46 5.13 4.86 0.45", "85 (In3) 2.09 2.14 3.88 3.66 4.07 3.87 0.63", "86 (InGa2) 1.84 2.17 4.56 4.26 4.70 4.57 0.62", "87 (In4) 2.15 2.34 1.58 1.48 1.70 1.57 0.16", "88 (In4) 2.17 2.26 -2.93 -2.77 -3.07 -2.93 0.60", "89 (In3Ga) 2.00 2.18 -1.06 -0.94 -1.17 -1.05 0.31", "90 (In2Ga2) 1.89 2.56 -1.18 -1.15 -1.18 -1.19 0.39", "91 (InGa2) 1.86 2.10 4.37 4.09 4.54 4.38 0.52", "92 (In3Ga) 2.00 2.29 -2.04 -1.95 -2.11 -2.03 0.91", "93 (In4) 2.09 2.29 2.82 2.70 2.90 2.81 0.88", "94 (In3Ga) 1.85 2.54 3.56 3.37 3.65 3.55 0.28", "95 (In2Ga) 1.84 2.17 4.98 4.65 5.19 4.99 0.42", "96 (In4) 2.13 2.23 -2.47 -2.37 -2.59 -2.46 0.57", "97 (In3) 2.11 2.15 4.98 4.53 5.30 4.97 0.36", "98 (In3Ga) 1.92 2.42 2.05 1.95 2.10 2.05 0.92", "99 (InGa2) 1.88 2.14 5.68 5.26 5.94 5.68 0.62", "100 (In3) 2.05 2.15 3.66 3.40 3.85 3.65 0.66", "101 (InGa2) 1.82 2.04 5.72 5.30 5.99 5.72 0.18", "102 (In3Ga) 1.95 2.22 -1.91 -1.81 -1.97 -1.89 0.78", "103 (In2Ga) 1.94 2.15 -2.90 -2.84 -2.92 -2.90 0.81", "104 (In4) 2.13 2.45 1.53 1.44 1.62 1.53 0.39", "105 (In3) 2.04 2.05 5.41 4.88 5.72 5.40 0.24", "106 (In2Ga) 1.81 2.14 5.69 5.27 5.95 5.69 0.49", "107 (In3Ga) 1.83 2.45 2.82 2.59 2.99 2.82 0.67", "108 (In2Ga) 1.76 2.16 5.62 5.24 5.80 5.62 0.91", "109 (InGa2) 1.83 2.15 -3.58 -3.45 -3.68 -3.60 0.69", "110 (In3) 2.08 2.18 2.47 2.34 2.56 2.46 0.88", "111 (In2Ga2) 1.97 2.22 1.93 1.82 2.00 1.93 0.65", "112 (In2Ga) 1.78 2.22 5.56 5.20 5.76 5.56 0.60", "113 (In3Ga) 1.96 2.32 -2.79 -2.66 -2.88 -2.78 0.89", "114 (In4Ga) 2.22 2.39 2.13 1.98 2.24 2.14 0.76", "115 (In3Ga) 1.83 2.36 4.20 4.04 4.31 4.19 0.86", "116 (In3Ga) 1.86 2.32 3.15 2.98 3.23 3.14 0.33", "117 (InGa3) 1.87 2.44 2.39 2.29 2.45 2.39 0.40", "118 (In3Ga) 1.87 2.30 3.64 3.50 3.70 3.63 0.55", "119 (In2Ga) 1.86 2.09 5.21 4.86 5.45 5.21 0.54", "120 (Ga3) 1.79 1.94 5.41 5.08 5.59 5.42 0.25", "121 (In2Ga2) 1.91 2.32 2.70 2.55 2.81 2.70 0.61", "122 (In3Ga) 1.90 2.32 -2.78 -2.62 -2.91 -2.77 0.84", "123 (In3Ga) 1.85 2.39 2.38 2.27 2.46 2.38 0.52", "124 (InGa2) 1.82 2.20 4.82 4.49 5.05 4.84 0.70", "125 (In2Ga) 1.83 2.23 5.32 4.87 5.62 5.32 0.35", "126 (In3Ga) 1.97 2.27 3.35 3.12 3.56 3.35 0.38", "127 (In3Ga) 1.93 2.28 3.20 3.11 3.27 3.18 0.27", "128 (In3Ga) 1.92 2.30 3.23 3.08 3.29 3.21 0.86", "129 (In3Ga) 2.00 2.21 -2.72 -2.57 -2.84 -2.70 0.35", "130 (In2Ga) 1.89 2.18 3.40 3.16 3.58 3.40 0.20", "131 (In3) 2.03 2.11 4.28 3.95 4.52 4.26 0.79", "132 (In4) 2.17 2.29 -2.14 -2.03 -2.23 -2.12 0.89", "133 (In4) 2.10 2.27 1.88 1.75 1.97 1.85 0.65", "134 (In2Ga) 1.80 2.17 5.48 4.99 5.78 5.49 0.14", "135 (In2Ga) 1.87 2.23 4.70 4.48 4.85 4.70 0.35", "136 (In2Ga) 1.84 2.13 4.26 4.01 4.43 4.26 0.46", "137 (In4) 2.12 2.26 4.72 4.54 4.83 4.70 0.42", "138 (InGa2) 1.89 2.03 4.32 3.96 4.52 4.32 0.92", "139 (In2Ga2) 1.95 2.32 3.11 2.91 3.31 3.12 0.24", "140 (In2Ga) 1.95 2.13 4.64 4.29 4.82 4.64 0.65", "141 (In3Ga) 2.02 2.28 1.95 1.84 2.04 1.94 0.36", "142 (In2Ga) 1.83 2.33 -3.21 -3.00 -3.39 -3.21 0.68", "143 (InGa2) 1.83 2.27 5.32 5.03 5.53 5.34 0.03", "144 (In3Ga) 1.85 2.38 3.18 3.04 3.28 3.17 0.25", "145 (InGa2) 1.83 2.16 2.21 2.05 2.36 2.23 0.44", "146 (In3Ga) 1.89 2.49 -4.19 -4.04 -4.27 -4.18 0.21", "147 (In2Ga) 1.83 2.20 4.69 4.41 4.90 4.70 0.23", "148 (In3) 2.04 2.17 4.68 4.33 4.95 4.68 0.78", "149 (In2Ga2) 1.91 2.26 -1.49 -1.42 -1.55 -1.50 0.50", "150 (In3Ga) 1.94 2.35 3.48 3.29 3.64 3.47 0.59", "151 (In3Ga) 1.88 2.55 -2.80 -2.58 -2.97 -2.80 0.54", "152 (In3Ga) 1.96 2.41 1.97 1.84 2.04 1.97 0.75", "153 (In3) 2.06 2.08 5.70 5.25 6.01 5.70 0.27", "154 (In3) 2.11 2.18 6.00 5.53 6.30 5.98 0.63", "155 (In4) 2.07 2.46 2.00 1.90 2.10 1.99 0.85", "156 (In3Ga) 1.82 2.47 -3.43 -3.32 -3.49 -3.43 0.73", "157 (In2Ga) 1.82 2.06 4.80 4.50 5.01 4.80 0.39", "158 (In3Ga) 2.11 2.32 -2.52 -2.36 -2.68 -2.50 0.67", "159 (In2Ga2) 1.88 2.45 -2.09 -2.01 -2.12 -2.08 0.42", "160 (In2Ga) 1.85 2.16 5.08 4.72 5.35 5.08 0.34", "161 (In3) 2.05 2.14 4.78 4.33 5.11 4.77 0.48", "162 (In3) 2.07 2.12 3.77 -3.39 4.07 3.78 0.96", "163 (In3Ga) 1.92 2.25 -1.81 -1.71 -1.87 -1.82 0.32", "164 (InGa2) 1.86 2.26 -3.81 -3.64 -3.92 -3.83 0.42", "165 (In3Ga) 1.89 2.44 -2.31 -2.29 2.30 -2.31 0.94", "166 (In2Ga) 1.84 2.14 5.59 5.20 5.84 5.59 0.45", "167 (In3) 2.06 2.12 5.75 5.23 6.11 5.74 0.45", "168 (In4) 2.13 2.27 -1.57 -1.50 -1.62 -1.55 0.83", "169 (InGa3) 1.90 2.19 2.02 1.90 2.15 2.01 0.40", "170 (InGa2) 1.82 2.08 6.00 5.56 6.24 6.01 0.38", "171 (In3Ga) 1.95 2.36 2.17 2.04 2.25 2.16 0.18", "172 (In4) 2.10 2.38 -2.96 -2.71 -3.18 -2.95 0.48", "173 (In4) 2.12 2.36 2.50 2.32 2.64 2.48 0.75", "174 (In4) 2.13 2.24 -1.06 -0.94 -1.15 -1.07 0.70", "175 (InGa2) 1.83 2.15 5.00 4.60 5.23 5.00 0.48", "176 (InGa2) 1.88 2.12 3.79 3.59 3.96 3.80 0.87", "177 (In2Ga) 1.84 2.10 5.50 5.00 5.78 5.50 0.32", "178 (In3) 2.00 2.13 4.73 4.28 5.05 4.73 0.79", "179 (In3) 2.07 2.13 4.38 4.10 4.62 4.37 0.57"], "mean_size_of_C_Q_MHz": {"all": {"r²SCAN": 3.63, "LAK": 3.4, "HSE06": 3.8, "semicore r²SCAN": 3.63}, "the 55 with 3 metals": {"r²SCAN": 4.64, "LAK": 4.31, "HSE06": 4.87, "semicore r²SCAN": 4.65}, "the 52 with 4 metals": {"r²SCAN": 2.59, "LAK": 2.46, "HSE06": 2.69, "semicore r²SCAN": 2.59}}}, "run_times": ["r²SCAN ground state, with core levels and field gradients, in VASP (180 atoms): 745 s on 16 vCPUs (AMD EPYC).", "LAK ground state, with core levels and field gradients, in VASP (180 atoms): 754 s on 16 vCPUs (AMD EPYC).", "HSE06 ground state, with core levels and field gradients, in VASP (180 atoms): 3,159 s on 16 vCPUs (AMD EPYC).", "semicore r²SCAN ground state, with core levels and field gradients, in VASP (180 atoms): 1,863 s on 16 vCPUs (Intel Xeon)."]}